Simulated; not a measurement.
{"formula": "Fe3VSb2(PO4)6", "space_group": "P1", "property": "magnetic ground state among collinear orders", "method": {"name": "r²SCAN+U (U = 2.5 eV on Fe and 1 eV on V)", "program": "dft", "known_error": "On oxides and halides with a U in our tests, it told rightly whether a magnet has a net moment or is an antiferromagnet in 158 of 184, missed measured ordered moments by 0.3 μB on average, and gave an order to 10 of 11 that really have none. Its competing phases and elements may have used any of our builds. Put on one zero, their energies agreed within 0.13 meV per atom in nine of ten, but about one magnetic run in fifty ended in another state."}, "notes": ["The moments are spins alone, and a site's is that within a sphere whose radius is about 0.4 of its atom's shortest bond.", "A label such as Fe1 counts that element's sites, in the structure's order.", "The values with spin–orbit coupling rest on a further run, with no atom moved and the spins started along c. All the others leave it out.", "In our tests on oxides, the gap in r²SCAN with a U missed measured ones by 0.5 eV on average, and was about as often too wide as too narrow.", "With a U, an order of the d orbitals can distort a crystal far more than it really does."], "caution": "Some of these results are doubtful; see the notes after them.", "values": {"magnetic_order": "ferrimagnetic", "kind_of_order_is_decided_in_this_method": true, "net_moment_μB_per_formula_unit": 3.0, "magnetisation_T": 0.074, "site_moments_μB": {"Fe1": -3.93, "Fe2": 4.1, "Fe3": 3.92, "V": -1.54, "O13": 0.1, "O8": 0.1, "O17": 0.1, "O1": -0.1, "O5": -0.1, "O20": -0.1, "O6": 0.06, "O2": 0.06, "O11": 0.06, "O24": 0.06, "O4": 0.07, "O9": 0.06, "O7": 0.03, "O10": 0.03, "O15": 0.03}, "with_spin_orbit": {"sizes_of_spin_moments_μB": {"Fe": {"from": 3.92, "to": 4.09}, "V": 1.54}, "net_spin_moment_μB_per_formula_unit": 3.0}, "without_it_on_the_same_k_points": {"sizes_of_spin_moments_μB": {"Fe": {"from": 3.93, "to": 4.1}, "V": 1.54}, "net_spin_moment_μB_per_formula_unit": 3.0}, "list_of_orders": [{"order": "the ground state's order (spins opposed in all of the Fe1–Fe2 pairs at 4.39 Å, all of the Fe3–V pairs at 4.41 Å, none of the Fe2–Fe3 pairs at 4.99 Å, none of the Fe1–V pairs at 5.01 Å and all of the Fe3–V pairs at 5.78 Å)", "energy_meV_per_magnetic_atom": -13.8}, {"order": "spins opposed in none of the Fe1–Fe2 pairs at 4.39 Å, all of the Fe3–V pairs at 4.41 Å, all of the Fe2–Fe3 pairs at 4.99 Å, none of the Fe1–V pairs at 5.01 Å and all of the Fe3–V pairs at 5.78 Å", "energy_meV_per_magnetic_atom": -13.0}, {"order": "spins opposed in all of the Fe1–Fe2 pairs at 4.39 Å, all of the Fe3–V pairs at 4.41 Å, none of the Fe2–Fe3 pairs at 4.99 Å, 1/3 of the Fe1–V pairs at 5.01 Å and none of the Fe3–V pairs at 5.78 Å", "energy_meV_per_magnetic_atom": -11.7}, {"order": "Fe opposed to V (spins opposed in none of the Fe1–Fe2 pairs at 4.39 Å, all of the Fe3–V pairs at 4.41 Å, none of the Fe2–Fe3 pairs at 4.99 Å, all of the Fe1–V pairs at 5.01 Å and all of the Fe3–V pairs at 5.78 Å)", "energy_meV_per_magnetic_atom": -6.1}, {"order": "parallel spins", "energy_meV_per_magnetic_atom": 0}]}, "structure": {"cell": {"a": 8.583, "b": 8.584, "c": 8.904, "alpha": 118.64, "beta": 90.01, "gamma": 119.92}, "sites": [["Fe", "1a", 0, 0, 0], ["Fe", "1a", 0.1973, 0.3945, 0.5919], ["Fe", "1a", 0.4995, 0.0005, 0.4991], ["V", "1a", 0.6976, 0.3959, 0.0941], ["Sb", "1a", 0.3618, 0.7253, 0.0853], ["Sb", "1a", 0.8626, 0.7263, 0.5877], ["P", "1a", 0.0946, 0.8971, 0.2809], ["P", "1a", 0.3005, 0.8934, 0.7777], ["P", "1a", 0.3825, 0.4769, 0.2777], ["P", "1a", 0.5939, 0.4781, 0.7793], ["P", "1a", 0.8011, 0.1836, 0.2773], ["P", "1a", 0.884, 0.1864, 0.7798], ["O", "1a", 0.0688, 0.8929, 0.1089], ["O", "1a", 0.0711, 0.3363, 0.7692], ["O", "1a", 0.1111, 0.8875, 0.7842], ["O", "1a", 0.1515, 0.1054, 0.4522], ["O", "1a", 0.2139, 0.2849, 0.1076], ["O", "1a", 0.2605, 0.6938, 0.7659], ["O", "1a", 0.2673, 0.873, 0.2842], ["O", "1a", 0.3248, 0.885, 0.6048], ["O", "1a", 0.349, 0.4965, 0.4503], ["O", "1a", 0.4121, 0.6781, 0.2823], ["O", "1a", 0.433, 0.5051, 0.7712], ["O", "1a", 0.4576, 0.0946, 0.9476], ["O", "1a", 0.5602, 0.2815, 0.6063], ["O", "1a", 0.5638, 0.4877, 0.2648], ["O", "1a", 0.6049, 0.0175, 0.2832], ["O", "1a", 0.6434, 0.4917, 0.9499], ["O", "1a", 0.7201, 0.0483, 0.6077], ["O", "1a", 0.7754, 0.6735, 0.7852], ["O", "1a", 0.7794, 0.344, 0.2677], ["O", "1a", 0.8206, 0.0366, 0.105], ["O", "1a", 0.8518, 0.3105, 0.9515], ["O", "1a", 0.8973, 0.0097, 0.785], ["O", "1a", 0.926, 0.7067, 0.2723], ["O", "1a", 0.9541, 0.2983, 0.4477]], "relaxed_in": "r²SCAN+U (U = 2.5 eV on Fe and 1 eV on V)", "starting_structure": "a calculated one from the Materials Project"}, "ground_state": {"method": "r²SCAN+U", "program": "dft", "energy_above_hull_meV_per_atom": 41}, "notes_on_the_results": {"notes": ["By their coarse meshes of k-points, the list's energies can be several meV off.", "The crystal's structure is within 0.1 Å of space group R3.", "The crystal's relaxation began in space group R3 with 36 atoms in the primitive cell, and didn't keep that symmetry.", "Spins are opposed in all of the Fe1–Fe2 pairs at 4.39 Å and in all of the Fe3–V pairs at 4.41 Å.", "This is the lowest state found from 37 collinear starts. The list's distances and energies, per Fe or V atom, are from rougher runs with fewer k-points, on the structure relaxed from parallel spins. With the two compared states relaxed and with the full k-points, this state lies 14.0 meV per Fe or V atom below parallel spins. The list leaves out further states, from −11.6 up.", "The electrons with a U may settle in several states, and this is the lowest that a search found in this cell. The orbitals with a U have less symmetry than the starting structure, and the atoms were free to follow. A run that starts from free atoms' orbitals, with high parallel spins, ends instead in a metal. That lies 12 meV per atom above the lowest state that a search of the orbitals finds, with both on a starting guess that a learned potential had relaxed and DFT hadn't."]}}